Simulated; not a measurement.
{"formula": "ZnAt2O6", "space_group": "P2_1", "property": "electric field gradients and quadrupole couplings", "method": {"name": "r²SCAN", "program": "dft", "known_error": "In our tests on 74 crystals, 83 quadrupole couplings of various elements lay typically 10% from the measured ones, and within 25% four times in five, though small ones can be far off."}, "notes": ["The gradients are for atoms at rest. Vzz is the tensor's principal value of largest size. A coupling is the size of eQVzz/h, for the isotope's tabulated quadrupole moment Q (Stone, IAEA, INDC(NDS)-0833, 2021). A site's number counts its element's sites in the structure's order.", "Spin–orbit coupling is left out, which can move the gradients at and beside At. In our tests it moved some heavy elements' by next to nothing, and Bi's in Bi₂Se₃ by over half.", "We haven't compared a gradient at At1 and At2 with measurement, so the known error doesn't cover it.", "The remaining notes are on the crystal's structure and ground state.", "Nearly all the compounds of At from which the hull is built are copies of like elements' compounds, so a missing competing phase is likelier than usual.", "Spin–orbit coupling, left out unless a result names it, is strong in At. In our r²SCAN tests it raised four astatides' formation energies by 0.2 eV per At atom, lowered KAtF₄'s by as much, and narrowed the astatides' gaps by up to 0.9 eV.", "The gap in r²SCAN is typically 20 to 30% too narrow, by our tests.", "With spin–orbit coupling a gap in r²SCAN is usually too narrow, so it needn't be nearer the real one than the gap without."], "values": {"sites": {"Zn": {"Vzz_1e21_V_per_m2": -3.19, "asymmetry": 0.78, "Vzz_axis": "at 14° to its shortest bond (to O)", "isotope": "67Zn", "quadrupole_coupling_size_MHz": 9.42, "highest_NQR_line_MHz": 2.58}, "At1": {"Vzz_1e21_V_per_m2": -64.7, "asymmetry": 0.22}, "At2": {"Vzz_1e21_V_per_m2": -67.7, "asymmetry": 0.22}, "O1": {"Vzz_1e21_V_per_m2": 10.9, "asymmetry": 0.57, "isotope": "17O", "quadrupole_coupling_size_MHz": 6.77, "highest_NQR_line_MHz": 1.92}, "O2": {"Vzz_1e21_V_per_m2": 12.0, "asymmetry": 0.67, "isotope": "17O", "quadrupole_coupling_size_MHz": 7.44, "highest_NQR_line_MHz": 2.08}, "O3": {"Vzz_1e21_V_per_m2": 12.6, "asymmetry": 0.6, "isotope": "17O", "quadrupole_coupling_size_MHz": 7.79, "highest_NQR_line_MHz": 2.2}, "O4": {"Vzz_1e21_V_per_m2": 11.1, "asymmetry": 0.6, "isotope": "17O", "quadrupole_coupling_size_MHz": 6.9, "highest_NQR_line_MHz": 1.95}, "O5": {"Vzz_1e21_V_per_m2": 14.3, "asymmetry": 0.43, "isotope": "17O", "quadrupole_coupling_size_MHz": 8.84, "highest_NQR_line_MHz": 2.56}, "O6": {"Vzz_1e21_V_per_m2": 12.2, "asymmetry": 0.44, "isotope": "17O", "quadrupole_coupling_size_MHz": 7.52, "highest_NQR_line_MHz": 2.18}}}, "structure": {"cell": {"a": 5.508, "b": 4.948, "c": 9.347, "beta": 90.72}, "sites": [["Zn", "2a", 0.2319, 0, 0.2455], ["At", "2a", 0.2627, 0.4777, 0.5648], ["At", "2a", 0.266, 0.9675, 0.8987], ["O", "2a", 0.0292, 0.7648, 0.3875], ["O", "2a", 0.0985, 0.7262, 0.7595], ["O", "2a", 0.1245, 0.7976, 0.0678], ["O", "2a", 0.3671, 0.2237, 0.4122], ["O", "2a", 0.4376, 0.2448, 0.0924], ["O", "2a", 0.4586, 0.2743, 0.7076]], "relaxed_in": "r²SCAN", "starting_structure": "a guess, made by putting other elements into another crystal's structure, with its cell estimated from like compounds, by learned potentials and a fit to DFT's volumes"}, "ground_state": {"method": "r²SCAN", "program": "dft", "energy_above_hull_meV_per_atom": 0, "magnetic_order": "none"}, "run_times": {"this_property": ["r²SCAN single point with electric field gradients (18 atoms, 150 k-points): 31 s on 16 vCPUs (Intel Xeon)."]}}